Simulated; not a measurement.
{"formula": "BaFe2(P2O7)F2", "space_group": "Pmmn", "property": "electronic permittivity and Born charges", "method": {"name": "HSE06 perturbation theory, with the ions held, on the structure from r²SCAN+U (U = 2.5 eV on Fe), in its magnetic order", "program": "dft", "known_error": "In our tests of HSE06 on 15 magnetic insulators, beside four in which it gave no value or didn't finish, the electronic permittivity was typically 6% from the measured one, and no crystal's mean error was much over 10%, except in two compounds of Eu, whose values were 20 and 51% too high."}, "notes": ["The indices and the reflectance, at normal incidence, hold well below the gap and above the vibrations, and the polarisability is by Clausius and Mossotti's relation. A single permittivity is a mean over directions, and the single index and the reflectance follow from the mean electronic permittivity. The principal indices are listed lowest first, and the birefringence is their spread.", "Tensors have x along a and y in the plane of a and b, and a Born tensor is that of the atom at its site's listed position, with a row for each direction of the field. An element's sites are numbered in the structure's order.", "The structure's stability wasn't tested in HSE06.", "The remaining notes are on the crystal's structure and ground state.", "In our tests on oxides, the gap in r²SCAN with a U missed measured ones by 0.5 eV on average, and was about as often too wide as too narrow.", "r²SCAN+U can choose the wrong magnetic order, or give one to a crystal that really has none."], "values": {"electronic_permittivity": 2.66, "refractive_index": 1.63, "principal_refractive_indices": [1.623, 1.625, 1.646], "birefringence": 0.023, "reflectance_below_the_gap": 0.058, "electronic_polarisability_Å3_per_formula_unit": 16.0, "electronic_permittivity_tensor": [[2.71, 0, 0], [0, 2.64, 0], [0, 0, 2.63]], "born_charges_e": [{"site": "Ba", "mean": 2.73, "tensor": [[2.92, 0, 0], [0, 2.88, 0], [0, 0, 2.39]]}, {"site": "Fe", "mean": 2.32, "tensor": [[2.49, -0.29, -0.12], [-0.25, 2.06, 0.34], [0.2, 0.48, 2.41]]}, {"site": "P", "mean": 3.62, "tensor": [[3.53, 0, 0], [0, 3.83, -0.14], [0, 0.51, 3.52]]}, {"site": "O1", "mean": -1.82, "tensor": [[-1.01, 0, 0], [0, -3.34, 0], [0, 0, -1.11]]}, {"site": "O2", "mean": -1.68, "tensor": [[-1.51, 0, 0], [0, -1.47, -0.66], [0, -0.65, -2.05]]}, {"site": "O3", "mean": -1.73, "tensor": [[-2.11, -0.02, 0.57], [-0.11, -1.43, 0.4], [0.52, 0.31, -1.63]]}, {"site": "F", "mean": -1.27, "tensor": [[-1.25, 0, 0], [0, -1.32, 0.14], [0, 0.14, -1.26]]}]}, "structure": {"origin_choice": 2, "cell": {"a": 6.888, "b": 11.848, "c": 4.595}, "sites": [["Ba", "2a", 0.25, 0.25, 0.3913], ["Fe", "4c", 0, 0, 0], ["P", "4e", 0.25, 0.6257, 0.5134], ["O", "2b", 0.25, 0.75, 0.3702], ["O", "4e", 0.25, 0.5476, 0.2521], ["O", "8g", 0.0657, 0.6167, 0.6925], ["F", "4e", 0.25, 0.1135, 0.8688]], "relaxed_in": "r²SCAN+U (U = 2.5 eV on Fe)", "starting_structure": "a measured one from the Crystallography Open Database"}, "ground_state": {"method": "r²SCAN+U", "program": "dft", "energy_above_hull_meV_per_atom": 0, "magnetic_order": "antiferromagnetic"}, "run_times": {"this_property": ["HSE06 single point (56 atoms, 4 k-points, spin-polarised): 12 min on 16 vCPUs (AMD EPYC).", "HSE06 DFPT permittivity and Born charges with their ground state (56 atoms, 4 k-points, spin-polarised): 30 min on 32 vCPUs (Intel Xeon).", "Together these used 19 vCPU-hours."]}}